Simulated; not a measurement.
{"formula": "C16H12Cl3FeN2O2", "space_group": "P-1", "property": "magnetic ground state among collinear orders", "method": {"name": "r²SCAN+rVV10", "program": "dft", "known_error": "On insulators without a U in our tests, it told rightly whether a magnet has a net moment or is an antiferromagnet in 124 of 135, missed measured ordered moments by 0.4 μB on average, and gave an order to 9 of 22 that really have none. Its competing phases and elements may have used any of our builds. Put on one zero, their energies agreed within 0.13 meV per atom in nine of ten, but about one magnetic run in fifty ended in another state."}, "notes": ["The moments are spins alone, and a site's is that within a sphere whose radius is about 0.4 of its atom's shortest bond.", "A label such as N1 counts that element's sites, in the structure's order.", "Without a U, the gap in r²SCAN+rVV10 of a compound with moments on an open d shell can be several times too narrow."], "caution": "Some of these results are doubtful; see the notes after them.", "structure": {"cell": {"a": 7.074, "b": 9.173, "c": 13.011, "alpha": 106.41, "beta": 100.18, "gamma": 95.03}, "sites": [["N", "2i", 0.1265, 0.2819, 0.0528], ["N", "2i", 0.1631, 0.2159, 0.8468], ["H", "2i", 0.0505, 0.3777, 0.5445], ["H", "2i", 0.1378, 0.4577, 0.1936], ["H", "2i", 0.119, 0.4906, 0.7211], ["H", "2i", 0.2018, 0.3008, 0.3846], ["H", "2i", 0.1526, 0.4479, 0.919], ["H", "2i", 0.3311, 0.0509, 0.572], ["H", "2i", 0.3224, 0.2341, 0.7323], ["H", "2i", 0.3584, 0.4627, 0.0959], ["H", "2i", 0.4136, 0.2741, 0.0377], ["H", "2i", 0.385, 0.4063, 0.8947], ["H", "2i", 0.4085, 0.1582, 0.2422], ["H", "2i", 0.4643, 1.0197, 0.9006], ["Fe", "2i", 0.0355, 0.8954, 0.0856], ["C", "2i", 0.0004, 0.2667, 0.4837], ["C", "2i", 0.0201, 0.0821, 0.3117], ["C", "2i", 0.0578, 0.3495, 0.1357], ["C", "2i", 0.0852, 0.224, 0.3941], ["C", "2i", 0.1228, 0.7061, 0.842], ["C", "2i", 0.1328, 0.0179, 0.6743], ["C", "2i", 0.15, 0.8324, 0.5044], ["C", "2i", 0.196, 0.6062, 0.7606], ["C", "2i", 0.2152, 0.9735, 0.5816], ["C", "2i", 0.2109, 0.164, 0.7536], ["C", "2i", 0.2221, 0.8574, 0.8948], ["C", "2i", 0.2559, 0.3659, 0.9198], ["C", "2i", 0.3046, 0.3511, 0.0346], ["C", "2i", 0.3638, 0.6545, 0.7319], ["C", "2i", 0.3897, 0.9033, 0.8622], ["C", "2i", 0.4606, 0.8037, 0.7813], ["O", "2i", 0.0987, 0.0483, 0.226], ["O", "2i", 0.1534, 0.958, 0.9699], ["Cl", "2i", 0.2491, 0.7782, 0.3885], ["Cl", "2i", 0.2811, 0.752, 0.1179], ["Cl", "2i", 0.4556, 0.5263, 0.6332]], "relaxed_in": "r²SCAN+rVV10", "starting_structure": "a measured one from the Crystallography Open Database"}, "values": {"magnetic_order": "antiferromagnetic", "kind_of_order_is_decided_in_this_method": true, "net_moment_μB_per_formula_unit": 0.0, "site_moments_μB": {"N1": [0.05, -0.05], "N2": [0.06, -0.06], "Fe": [3.73, -3.73], "O1": [0.12, -0.12], "Cl2": [0.13, -0.13]}, "list_of_orders": [{"order": "the ground state's order (spins opposed in all of the Fe–Fe pairs at 3.31 Å, all at 6.89 Å, all at 7.10 Å and all at 10.54 Å)", "energy_meV_per_magnetic_atom": -22}, {"order": "spins opposed in all of the Fe–Fe pairs at 3.31 Å, all at 6.89 Å, all at 7.10 Å and none at 10.54 Å", "energy_meV_per_magnetic_atom": -22}, {"order": "spins opposed in all of the Fe–Fe pairs at 3.31 Å, all at 6.89 Å, none at 7.10 Å and all at 10.54 Å", "energy_meV_per_magnetic_atom": -21}, {"order": "spins opposed in all of the Fe–Fe pairs at 3.31 Å, all at 6.89 Å, none at 7.10 Å and none at 10.54 Å", "energy_meV_per_magnetic_atom": -21}, {"order": "parallel spins", "energy_meV_per_magnetic_atom": 0}]}, "ground_state": {"method": "r²SCAN+rVV10", "program": "dft", "energy_above_hull_meV_per_atom": 280}, "notes_on_the_results": {"notes": ["By their coarse meshes of k-points, the list's energies can be several meV off.", "Some of its opposed spins lie within one molecule or ion, so they may only be paired there, with no long-range order.", "Its volume ends 5% smaller than in the measured structure from which it began. The calculation leaves out thermal and zero-point expansion.", "Spins are opposed in all of the Fe–Fe pairs at 3.33 Å. The spins form (1 −2 0) layers 2.0 Å apart, two up and two down.", "This is the lowest state found from 22 collinear starts. The list's distances and energies, per Fe, are from rougher runs with fewer k-points, on the structure relaxed from parallel spins. With the two compared states relaxed and with the full k-points, this state lies 23 meV per Fe below parallel spins. The list leaves out further states, from −21 up."]}}